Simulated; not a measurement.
{"formula": "Y5Pd2As", "space_group": "I4/mcm", "property": "optical response and colour of a metal", "method": {"name": "r²SCAN", "program": "dft", "known_error": "In our tests on 21 metals, its reflectance near 633 nm missed the measured one by 4 percentage points in the median, but by 19 to 28 in copper, TiN and AuAl₂, and in an earlier test by 38 in VN."}, "notes": ["The spectrum is that of independent particles, without local fields or spin–orbit coupling. The free electrons' damping isn't calculated, but taken as 0.1 eV. The transitions between bands are smeared by 0.1 eV, and their lifetimes, which would smooth peaks and dips, are left out.", "A reflectance is a flat surface's at normal incidence, and the colour is that of its mirror reflection in daylight. They and ε are means over polarisations. The film is free-standing and has that mean ε, and the sunlight is AM1.5G. The sphere is far smaller than the wavelength, and a value for a range is a mean over photon energy. The dip is the lowest clear local minimum from 390 to 750 nm, and its place is only rough.", "The lowest plasmon is taken as the first energy at which ε₁ rises through zero with an ε₂ under 2, or under 5 if that zero is sharp. The strongest peak of energy loss can lie far higher. Over 8 eV ε₁ often grazes zero, so the plasmon can be many eV wide, and another zero could have counted. Its energy hasn't been tested against measurement."], "values": {"unscreened_plasma_energy_of_free_electrons_eV": 1.94, "least_unscreened_plasma_energy_over_polarisations_eV": 1.89, "polarisation_of_plasmon_and_onset": "none, as they are those of the mean ε", "lowest_plasmon_eV": 13.12, "interband_onset_eV": null, "reflectance_percent": {"450 nm": 28, "550 nm": 51, "633 nm": 55, "650 nm": 56}, "permittivity_at_633_nm": {"ε1": -4.7, "ε2": 13}, "dip_in_reflectance": {"wavelength_nm": 450, "reflectance_percent": 28}, "interband_ε2": {"0.5 eV": 58, "0.75 eV": 45, "1 eV": 38, "1.25 eV": 31, "1.5 eV": 23, "2 eV": 13, "3 eV": 8.1, "5 eV": 7.3}, "plasmonic_quality_−ε1/ε2_at_633_nm": 0.35, "colour_CIELAB": {"L*": 76, "a*": -2, "b*": 22, "C*": 22}, "sunlight_absorbed_by_an_opaque_piece_percent": 46, "daylight_through_a_10_nm_film_percent": 41, "width_of_hyperbolic_range_eV": 0.0, "absorption_of_a_small_sphere_in_water_um2_per_um3": {"400 to 700 nm": 23, "700 to 1350 nm": 5.6}, "mean_interband_ε2_from_800_to_2500_nm": 38}, "structure": {"cell": {"a": 7.505, "c": 13.96}, "sites": [["Y", "4c", 0, 0, 0], ["Y", "16l", 0.16, 0.66, 0.1471], ["Pd", "8h", 0.3641, 0.8641, 0], ["As", "4a", 0, 0, 0.25]], "relaxed_in": "r²SCAN", "starting_structure": "a guess, made by putting other elements into a known structure and scaling its cell"}, "ground_state": {"method": "r²SCAN", "program": "dft", "energy_above_hull_meV_per_atom": 76, "magnetic_order": "none"}, "notes_on_the_results": {"notes": ["The free electrons' plasma energy is 1.94 eV (1.9 across c and 2.0 along c). The mean ε₁ first rises through zero at 0.17 eV, but with an ε₂ of 169 that is too damped to count as a plasmon. The lowest zero that is sharp, or has little loss, is the plasmon at 13.12 eV.", "Up to 8 eV, the mean ε₂ of the transitions between bands has a local peak of 11 at 3.8 eV. It is already over 1 at 0.3 eV, the lowest energy that is looked at, so no onset is given. A clear window, in which it stays under 1 just above the plasmon, is looked for only where the plasmon lies under 5 eV.", "At 633 nm, depending on the polarisation, it reflects 52% across c and 61% along c, a contrast of 9 points.", "Between 0.5 and 5 eV, a small sphere of it in water absorbs with its most prominent peak at 2.48 eV, where its cross-section for each volume is 35 μm² per μm³ and ε is −3.3 + 5.5i for the polarisation that absorbs most. By 5 eV that cross-section has risen further, to 69. The sphere's plasmon needs ε₁ near −3.5 and a small ε₂.", "From 0.92 eV to 1.57 eV, ε₁ is negative for one polarisation and positive for another, and that is the widest of several such stretches. But to count as hyperbolic it has to be larger in size than ε₂ in both, and no such range is 0.05 eV wide. Within that stretch it comes nearest at 1.08 eV, where ε is −4.9 + 36i across c and 4.7 + 31i along c."]}, "run_times": {"this_property": ["r²SCAN single point with independent-particle optics (16 atoms, 144 k-points, 36-point k-mesh for the optics, 286 bands, k·p interpolation between the k-points): 2.4 min on 4 vCPUs (Intel Xeon)."]}}